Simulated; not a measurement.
{"formula": "Cs3PbNp3S8", "space_group": "R-3m", "property": "magnetic ground state among collinear orders", "method": {"name": "r²SCAN+rVV10", "program": "dft", "known_error": "On compounds of Ce, Yb and the actinides in our tests, it told rightly whether a magnet has a net moment or is an antiferromagnet in 29 of 41, and gave moments to 30 of 43 that have no magnetic order."}, "notes": ["The moments are spins alone, and a site's is that within a sphere whose radius is about 0.4 of its atom's shortest bond.", "A label such as S1 counts that element's sites, in the structure's order.", "The values with spin–orbit coupling rest on a further run, with no atom moved and the spins started along c. All the others leave it out. A small change in an actinide's spin doesn't show that the coupling matters little.", "The polarisation is averaged over about 0.1 eV.", "A partly filled 5f shell has several states in r²SCAN, and a calculation can end in one that is up to 0.1 eV per atom above the lowest, with another gap and another ranking of the magnetic orders.", "The moments on neptunium are the spins alone, without the orbital moment, which opposes the spin and is usually as large or larger. The real moments on neptunium, and their order, may be quite different, or they may vanish.", "The ground state's two gaps alone don't show whether spin–orbit coupling has inverted the bands.", "r²SCAN+rVV10 can give a metal moments that are too large, or that the real one lacks, and can choose the wrong order."], "caution": "Some of these results are doubtful; see the notes after them.", "structure": {"cell": {"a": 8.255, "c": 23.995}, "sites": [["Cs", "9d", 0.5, 0, 0.5], ["Pb", "3a", 0, 0, 0], ["Np", "9e", 0.5, 0, 0], ["S", "6c", 0, 0, 0.2723], ["S", "18h", 0.1551, 0.8449, 0.6058]], "relaxed_in": "r²SCAN+rVV10", "starting_structure": "a calculated one from the Alexandria database"}, "values": {"magnetic_order": "ferromagnetic", "kind_of_order_is_decided_in_this_method": false, "net_moment_μB_per_formula_unit": 10.0, "magnetisation_T": 0.25, "site_moments_μB": {"Np": 3.2, "S1": -0.05, "S2": -0.06}, "spin_polarisation_at_fermi_level_percent": 100, "whole_band_gap_of_the_insulating_spin_eV": 2.21, "with_spin_orbit": {"sizes_of_spin_moments_μB": {"Np": 3.04}, "net_spin_moment_μB_per_formula_unit": 9.59}, "without_it_on_the_same_k_points": {"sizes_of_spin_moments_μB": {"Np": 3.2}, "net_spin_moment_μB_per_formula_unit": 10.0}, "list_of_orders": [{"order": "parallel spins", "energy_meV_per_magnetic_atom": 0}, {"order": "spins opposed in none of the Np–Np pairs at 4.13 Å and all at 8.35 Å", "energy_meV_per_magnetic_atom": 0.1}, {"order": "spins opposed in 1/3 of the Np–Np pairs at 4.13 Å and 5/6 at 8.35 Å", "energy_meV_per_magnetic_atom": 13.9}, {"order": "spins opposed in 1/3 of the Np–Np pairs at 4.13 Å and 2/3 at 8.35 Å", "energy_meV_per_magnetic_atom": 14.0}]}, "ground_state": {"method": "r²SCAN+rVV10", "program": "dft", "energy_above_hull_meV_per_atom": 16}, "notes_on_the_results": {"notes": ["By their coarse meshes of k-points, the list's energies can be several meV off.", "The magnetic order is undecided, since the lowest states are too close to rank with confidence. One of them has opposed spins and no net moment, and the values are for another.", "No state is clearly lower than this one, of those found from six collinear starts. The list's distances and energies, per Np, are from rougher runs with fewer k-points, on the structure relaxed from parallel spins. With the two compared states relaxed and with the full k-points, the best other state (spins opposed in 1/3 of the pairs at 4.13 Å and 5/6 at 8.35 Å) lies 0.9 meV per Np lower. That is so slight that parallel spins are shown by convention. The gap depends on the order: in r²SCAN+rVV10 and on the same k-points, another state, with opposed spins and no net moment, has a gap of 0.37 eV. The list leaves out further states, from +31 up.", "It is a half-metal, with its gap in the minority spin. r²SCAN puts the filled 5f levels of neptunium too high and the empty ones too low, which can close a gap, and then makes its magnetic order and spin polarisation unreliable."]}}